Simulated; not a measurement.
{"formula": "KHoS2", "space_group": "R-3m", "property": "dielectric response", "method": {"name": "r²SCAN perturbation theory for the field, and r²SCAN+rVV10 finite displacements for the vibrations, at 0 K", "program": "our DFT code", "known_error": "In our tests against measurements, in r²SCAN, electronic permittivities of main-group and closed-shell compounds were typically 4% too high (65 crystals), and static ones under 20 were 4% off (85, mostly measured at room temperature), but no tested crystal had 4f in the core without being an oxide."}, "notes": ["The indices and the reflectance, at normal incidence, hold well below the gap and above the vibrations, and the polarisability is by Clausius and Mossotti's relation. A single permittivity is a mean over directions, and the single index and the reflectance follow from the mean electronic permittivity. The principal indices are listed lowest first, and the birefringence is their spread.", "Tensors have x along a and y in the plane of a and b, and a Born tensor is that of the atom at its site's listed position, with a row for each direction of the field.", "The listed frequencies are harmonic, at Γ and transverse, with each degenerate set given once. Stability away from Γ wasn't calculated.", "The remaining notes are on the crystal's structure and ground state.", "Ho is calculated as trivalent, with its 4f electrons held in the core, so their moment and levels are left out. Its PAW file is pslibrary's, regenerated with an added f projector that was set by agreement with VASP.", "The gap in r²SCAN+rVV10 is usually too narrow, but the 4f levels that are left out, above all Pr's and Tb's, can really lie inside a wide gap, and make the real one narrower still."], "caution": "The crystal's structure or ground state is in some doubt; see the notes after the results.", "values": {"static_permittivity": 10.9, "electronic_permittivity": 4.51, "ionic_permittivity": 6.38, "refractive_index": 2.12, "principal_refractive_indices": [1.951, 2.204, 2.204], "birefringence": 0.253, "reflectance_below_the_gap": 0.129, "electronic_polarisability_Å3_per_formula_unit": 12.9, "static_permittivity_tensor": [[12.9, 0, 0], [0, 12.9, 0], [0, 0, 6.9]], "electronic_permittivity_tensor": [[4.86, 0, 0], [0, 4.86, 0], [0, 0, 3.81]], "born_charges_e": [{"site": "K", "mean": 1.23, "tensor": [[1.0, 0, 0], [0, 1.0, 0], [0, 0, 1.68]]}, {"site": "Ho", "mean": 3.45, "tensor": [[4.23, 0, 0], [0, 4.23, 0], [0, 0, 1.91]]}, {"site": "S", "mean": -2.34, "tensor": [[-2.61, 0, 0], [0, -2.61, 0], [0, 0, -1.79]]}], "infrared_active_frequencies_cm-1": [105, 172, 187, 246], "permittivity_that_each_adds": [0.17, 0.46, 5.19, 0.57], "other_optical_frequencies_cm-1": [222, 283], "highest_polar_longitudinal_frequency_cm-1": 305}, "structure": {"cell": {"a": 3.996, "c": 21.785}, "sites": [["K", "3a", 0, 0, 0], ["Ho", "3b", 0, 0, 0.5], ["S", "6c", 0, 0, 0.2344]], "relaxed_in": "r²SCAN+rVV10", "starting_structure": "a measured one from the Crystallography Open Database"}, "ground_state": {"method": "r²SCAN+rVV10", "program": "our DFT code", "energy_above_hull_meV_per_atom": 0, "magnetic_order_without_4f_moments": "none"}, "notes_on_the_results": {"notes": ["Of the 6.38 that the ions add to the mean permittivity, 5.19 comes from the vibration at 187 cm⁻¹ (kinetic energy 75% S and 15% Ho) and 0.57 from that at 246 cm⁻¹ (72% S and 28% Ho). The lowest vibration that adds 0.1 or more is at 105 cm⁻¹ (76% K and 23% Ho), and adds 0.17. The polar vibrations' mean frequency, weighted by what each adds and taken over inverse squares, is 184 cm⁻¹.", "The lowest optical vibration's kinetic energy is 76% K and 23% Ho, and the highest one's 100% S.", "The structure's symmetry forbids piezoelectricity.", "The remaining notes are on the crystal's structure and ground state.", "Learned potentials relaxed some other structures of this formula and put them higher, and DFT didn't calculate them, so one may still be lower."]}, "run_times": {"this_property": ["Our DFT code, r²SCAN+rVV10 finite-difference Γ-point phonons with their ground state (4 atoms, 108 k-points): 3.1 min on 4 vCPUs (AMD EPYC).", "Our DFT code, r²SCAN DFPT permittivity and Born charges with their ground state (4 atoms, 108 k-points, 256-point k-mesh for the field's response in a reduced basis, 400-point k-mesh for the sum of the electric susceptibility): 77 s on 4 vCPUs (AMD EPYC).", "Together these used 18 vCPU-minutes."]}}